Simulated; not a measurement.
{"formula": "BiOBr", "space_group": "P4/nmm", "property": "the gap in a hybrid that is tuned to an exact condition in this crystal", "method": {"name": "an optimally tuned hybrid, starting from the crystal as relaxed in r²SCAN+rVV10", "program": "Our DFT code; Quantum ESPRESSO 7.5 and the patched development version 8.0dev_s227 for the tuning; Wannier90 4.0.3", "run_in": "an optimally tuned hybrid with spin–orbit coupling", "in_general": "It is a PBE-based variant of Wing et al.'s hybrid (arXiv:2012.03278). Exact exchange has a share 1/ε∞ at long range. At short range it is tuned until removing an electron from a valence Wannier function costs its level's depth. Elements beyond Ni bring spin–orbit coupling. On 16 simple solids' measured cells, ours missed measured gaps by 0.13 eV on average, 0.4 at worst, allowing for omitted zero-point motion. Quantum ESPRESSO gives the energies, Wannier90 the function, pydefect the images' term and our DFT code the bands. Our own scripts find the share and the function's level and spread, and take spin–orbit coupling and off-mesh edges from a simpler hybrid.", "caveats": ["With r²SCAN's permittivity in place of a hybrid's, this version's gaps lay 0.1 eV under the published method's on average in 16 solids, and 0.3 eV under at most."]}, "notes": ["The crystal as relaxed in r²SCAN+rVV10 was calculated, with no atom moved, in a hybrid based on PBE whose share of exact exchange changes smoothly with the distance between electrons, from one value to another, and is half-way at 1.3 Å. That distance, set by a range parameter of 0.2 per bohr, is held fixed. Quantum ESPRESSO and Wannier90 tuned the share, and our DFT code gave the bands.", "None of the solids behind this hybrid's stated error has an element beyond Ba, so its error here may be larger."], "structure": {"origin_choice": 2, "cell": {"a": 3.919, "c": 8.161}, "sites": [["Bi", "2c", 0.25, 0.25, 0.1525], ["O", "2a", 0.75, 0.25, 0], ["Br", "2c", 0.25, 0.25, 0.6576]], "relaxed_in": "r²SCAN+rVV10", "starting_structure": "a measured one from the Crystallography Open Database"}, "values": {"band_gap_by_the_optimally_tuned_hybrid_in_eV": 3.27, "excess_of_the_least_direct_gap_over_the_band_gap_by_the_optimally_tuned_hybrid_in_eV": 0.21, "tuned_share_of_exact_exchange_at_short_range_in_%": 35.4, "spread_of_the_Wannier_function_that_it's_tuned_on_in_Å²": 2.35}, "notes_on_the_results": {"notes": ["At long range the share is 16.6%, the inverse of the electronic permittivity, which by perturbation theory in r²SCAN is 6.04, the mean of the principal values 4.86, 6.63 and 6.63.", "The share at short range was tuned on a Wannier function of the topmost isolated valence bands (6 per formula unit). Of the functions nearest to Br, which make up 81% of the levels near the valence top, it had the highest mean level in a first trial. Its centre is at Br, and its spread is 2.35 Å².", "In exact theory, taking an electron out of the highest filled level costs just that level's depth. A solid's bands are too spread out to show whether a hybrid obeys this, so it is asked of the function. In a cell of 30 atoms, with 0.40 eV added for the hole's periodic images, taking the electron out cost 0.19 eV more than the depth at a share of 27%, and 0.01 eV less than the depth at a share of 36%. A straight line through those gives the tuned share, 35.4%. An error of a tenth in the images' term would move that by 1.8 points.", "Band gap in the tuned hybrid, with spin–orbit coupling: 3.27 eV, indirect, from a point near k = (0.4, 0, 0.5) to Z. The least direct gap is 3.49 eV, at Z. Without the coupling the band gap is 3.64 eV. Here k is in the reciprocal axes of the conventional cell."]}, "run_times": {"this_calculation": ["Our DFT code, r²SCAN DFPT permittivity and Born charges with their ground state (6 atoms, 128 k-points, 128-point k-mesh for the field's response in a reduced basis): 60 s on 4 vCPUs (AMD EPYC).", "pydefect, image-charge correction: 2 s on 4 vCPUs (AMD EPYC).", "Our DFT code, PBE-based global hybrid single point with band energies (6 atoms, 64 k-points, bands at 2 k-points): 25 s on 16 vCPUs (Intel Xeon).", "Our DFT code, range-separated hybrid single point (6 atoms, 64 k-points): 11 s on 16 vCPUs (Intel Xeon).", "Our DFT code, r²SCAN+SOC single point with band energies (6 atoms, 75 k-points, with a search for the band edges over many further k-points): 18 s on 16 vCPUs (AMD EPYC).", "Our DFT code, PBE-based global hybrid+SOC single point with band energies (6 atoms, 64 k-points, bands at 1 k-point): 86 s on 16 vCPUs (Intel Xeon)."]}}